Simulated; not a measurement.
{"formula": "La4Zn3O9", "space_group": "Pnma", "property": "elastic stiffness", "method": {"name": "r²SCAN, from the stresses under strains of about 1% with the atoms relaxed, at 0 K", "program": "dft", "known_error": "In our tests of r²SCAN on semiconductors and insulators without moments, the bulk modulus was typically 6% from the measured one (167 crystals), and the shear modulus 4%, mostly too high (57)."}, "notes": ["The constants are the independent ones, in Voigt's notation, with x along a and y in the plane of a and b.", "The first three moduli are a polycrystal's, as Hill's means of Reuss's and Voigt's bounds, and they give the sound speeds and the Debye temperature. The hydrostatic bulk modulus is a single crystal's, in the limit of zero pressure. The minimum conductivity is Cahill's estimate of what vibrations alone would carry in the same solid fully disordered, at high temperature, and isn't the crystal's.", "An elastically stable crystal can still have unstable vibrations.", "The remaining notes are on the crystal's structure and ground state.", "The gap of an oxide of Zn, Cd, In or tetravalent Sn in r²SCAN is often half the real one."], "structure": {"cell": {"a": 5.508, "b": 28.379, "c": 5.695}, "sites": [["La", "8d", 0.2329, 0.1729, 0.0165], ["La", "8d", 0.2552, 0.0497, 0.9864], ["Zn", "4c", 0.2088, 0.25, 0.5556], ["Zn", "8d", 0.2476, 0.1101, 0.501], ["O", "4c", 0.3462, 0.25, 0.884], ["O", "8d", 0.0165, 0.6192, 0.2655], ["O", "8d", -0.0059, 0.6026, 0.7594], ["O", "8d", 0.2119, 0.6898, 0.9209], ["O", "8d", 0.2586, 0.5303, 0.0702]], "relaxed_in": "r²SCAN", "starting_structure": "a calculated one from the Materials Project"}, "values": {"bulk_modulus_GPa": 107, "shear_modulus_GPa": 50.3, "young_modulus_GPa": 130, "poisson_ratio": 0.3, "elastically_stable": true, "elastic_constants_GPa": {"C11": 161, "C12": 56.5, "C13": 78.2, "C22": 161, "C23": 100, "C33": 192, "C44": 53.9, "C55": 58.7, "C66": 49.5}, "density_g_per_cm3": 6.68, "hydrostatic_bulk_modulus_GPa": 106, "bulk_modulus_bounds_GPa": [106, 109], "shear_modulus_bounds_GPa": [49.5, 51.0], "universal_anisotropy_index": 0.19, "bulk_over_shear_modulus": 2.14, "young_moduli_along_x_y_z_GPa": [127, 107, 117], "linear_compressibilities_along_x_y_z_per_TPa": [4.13, 3.79, 1.55], "longitudinal_sound_speed_km_per_s": 5.11, "transverse_sound_speed_km_per_s": 2.74, "mean_sound_speed_km_per_s": 3.06, "debye_temperature_K": 379, "minimum_lattice_thermal_conductivity_W_per_m_K": 1.0}, "ground_state": {"method": "r²SCAN", "program": "dft", "energy_above_hull_meV_per_atom": 55, "magnetic_order": "none"}, "run_times": {"this_property": ["r²SCAN relaxation in a fixed cell for the elastic constants, 5 runs (64 atoms, 24 k-points): from 48 s (7 steps) to 3.6 min (6 steps) on 16 vCPUs, summing to 11 min.", "r²SCAN relaxation in a fixed cell for the elastic constants (64 atoms, 24 k-points, 7 steps): 6 s on one H100 GPU.", "r²SCAN relaxation in a fixed cell for the elastic constants (64 atoms, 24 k-points, 4 steps): 5.5 min on 4 vCPUs (Intel Xeon Platinum 8488C).", "Together these used 3.2 vCPU-hours and 6 s of an H100."]}}